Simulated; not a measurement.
{"formula": "CuS2", "space_group": "R-3m", "property": "Bader charges", "method": {"name": "r²SCAN, with Bader's analysis of the density", "program": "our DFT code", "known_error": "In our tests on over 100 crystals, our DFT code's and VASP's mean charges of an element differed by 0.01 e in the median, and by about 0.3 e at most, in perchlorates, where our DFT code's match a calculation with all the electrons."}, "notes": ["A Bader charge is not an oxidation state: in a salt it's usually smaller, and in an alloy it also counts how the atoms share the space.", "Our own script averages the atoms' charges, and gives any maximum of the density on a bond between two like atoms of a non-metal or metalloid to those atoms.", "Electrons between the atoms, as in an electride, count as an atom's unless the density has a maximum there."], "caution": "The crystal's structure or ground state is in some doubt; see the notes after the results.", "structure": {"cell": {"a": 3.659, "c": 13.333}, "sites": [["Cu", "3a", 0, 0, 0], ["S", "6c", 0, 0, 0.424]], "relaxed_in": "r²SCAN", "starting_structure": "a calculated one from the Alexandria database"}, "values": {"mean_charges_e": {"Cu": 0.67, "S": -0.34}, "mean_basin_volumes_Å3": {"Cu": 11.1, "S": 20.2}}, "ground_state": {"method": "r²SCAN", "program": "our DFT code", "energy_above_hull_meV_per_atom": 42, "magnetic_order": "none"}, "notes_on_the_results": {"notes": ["The remaining notes are on the crystal's structure and ground state.", "Another structure of this formula, one from the Materials Project in space group Pnnm, lies 34 meV per atom below the crystal."]}, "run_times": {"this_property": ["Our DFT code, r²SCAN single point with Bader charges (3 atoms, 5,324 k-points): 25 s on 4 vCPUs (Intel Xeon)."]}}